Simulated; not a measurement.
{"formula": "Pd6Cu5Si", "space_group": "Cmmm", "property": "Bader charges", "method": {"name": "r²SCAN, with Bader's analysis of the density", "program": "our DFT code", "known_error": "In our tests on over 100 crystals, our DFT code's and VASP's mean charges of an element differed by 0.01 e in the median, and by about 0.3 e at most, in perchlorates, where our DFT code's match a calculation with all the electrons."}, "notes": ["A Bader charge is not an oxidation state: in a salt it's usually smaller, and in an alloy it also counts how the atoms share the space.", "Our own script averages the atoms' charges, and gives any maximum of the density on a bond between two like atoms of a non-metal or metalloid to those atoms.", "Electrons between the atoms, as in an electride, count as an atom's unless the density has a maximum there."], "structure": {"cell": {"a": 4.217, "b": 12.632, "c": 5.934}, "sites": [["Pd", "4k", 0, 0, 0.262], ["Pd", "8n", 0, 0.3406, 0.2552], ["Cu", "2b", 0.5, 0, 0], ["Cu", "4i", 0, 0.1701, 0], ["Cu", "4j", 0, 0.1744, 0.5], ["Si", "2c", 0.5, 0, 0.5]], "relaxed_in": "r²SCAN", "starting_structure": "a calculated one from the Alexandria database"}, "values": {"mean_charges_e": {"Pd": -0.34, "Cu": 0.23, "Si": 0.86}, "mean_basin_volumes_Å3": {"Pd": 15.5, "Cu": 10.9, "Si": 10.4}}, "ground_state": {"method": "r²SCAN", "program": "our DFT code", "energy_above_hull_meV_per_atom": 0, "magnetic_order": "none"}, "run_times": {"this_property": ["Our DFT code, r²SCAN single point with Bader charges (12 atoms, 540 k-points): 66 s on 4 vCPUs (AMD EPYC)."]}}